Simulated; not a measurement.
{"formula": "Cs2CrBrCl5", "space_group": "Fmm2", "property": "band gap", "method": {"name": "HSE06, without phonons or spin–orbit coupling", "program": "dft", "known_error": "In our tests on 44 magnetic insulators of 3d metals, HSE06 missed the measured gap, mostly an edge of absorption, by 0.7 eV on average, and was usually too wide."}, "notes": ["The least direct gap is taken within one spin.", "HSE06's band edges were sought on its k-mesh, at points where the ground state's bands lie at or near their edges, and where its own levels pointed to a narrower gap. So a place that symmetry doesn't fix is usually taken from those bands, and is only rough.", "HSE06 can hold up moments and open a false gap in a compound that is really a metal, as many with one d electron or a mixed valence are.", "Coordinates of k are in the reciprocal axes of the conventional cell.", "The remaining notes are on the crystal's structure and ground state.", "r²SCAN+U+rVV10 can choose the wrong magnetic order, or give one to a crystal that really has none.", "With a U, an order of the d orbitals can distort a crystal far more than it really does."], "caution": "The crystal's structure or ground state is in some doubt; see the notes after the results.", "structure": {"cell": {"a": 9.815, "b": 10.947, "c": 9.737}, "sites": [["Cs", "8b", 0.25, 0.25, 0], ["Cr", "4a", 0, 0, 0.2398], ["Br", "4a", 0, 0, 0.5086], ["Cl", "4a", 0, 0, 0.0072], ["Cl", "8c", 0, 0.2142, 0.2465], ["Cl", "8d", 0.2328, 0, 0.2606]], "relaxed_in": "r²SCAN+U+rVV10 (U = 1 eV on Cr)", "starting_structure": "a calculated one from the Alexandria database"}, "values": {"band_gap_eV": 0.26, "gap_type": "indirect, but nearly direct", "valence_top_at": "near k = (0.47, 1, 0)", "conduction_bottom_at": "near k = (0.58, 0.92, 0.08)", "least_direct_gap_eV": 0.28, "least_direct_gap_at": "near k = (0.5, 1, 0)", "sizes_of_the_largest_moments_within_atomic_spheres_μB": {"Cr": 2.47, "Br": 0.22, "Cl": 0.17}}, "ground_state": {"method": "r²SCAN+U+rVV10", "program": "dft", "energy_above_hull_meV_per_atom": 100, "band_gap_eV": 0.0, "magnetic_order": "ferromagnetic", "kind_of_order_is_decided_in_this_method": false}, "notes_on_the_results": {"notes": ["At their nearest, the two edges' k-points lie 0.10 Å⁻¹ apart.", "Both edges belong to the majority spin.", "The remaining notes are on the crystal's structure and ground state.", "The crystal's relaxation began in space group I4mm with 9 atoms in the primitive cell, and didn't keep that symmetry.", "The magnetic order is undecided, since the lowest states are too close to rank with confidence.", "The crystal comes out as a metal with its U, which suits insulators: a U favours moments, and an order of charges or orbitals that would open a gap can be missed."]}, "run_times": {"this_property": ["HSE06 single point with band energies, 3 runs (9 atoms, 4×4×4 k-mesh, spin-polarised): from 88 s (bands at 4 k-points) to 99 s (bands at 6 k-points) on 16 vCPUs (Intel Xeon), summing to 4.7 min.", "PBEsol+U single point, 6 runs (9 atoms, 16 k-points, spin-polarised): 13 to 17 s each on 4 vCPUs (Intel Xeon), summing to 86 s.", "PBEsol+U search for the lowest filling of the orbitals (9 atoms, 16 k-points, spin-polarised, light settings): 11 s on 4 vCPUs (Intel Xeon).", "Together these used 82 vCPU-minutes."]}}